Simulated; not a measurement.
{"formula": "CsTmMnBr6", "space_group": "P312", "property": "band gap", "method": {"name": "HSE06, without phonons or spin–orbit coupling", "program": "our DFT code", "known_error": "We have no test on such salts of divalent manganese, and in our tests on ten ionic halides without moments, to which it gave 4 to 6 eV, HSE06 was 1.1 to 2.6 eV narrower than the measured band gap."}, "notes": ["The least direct gap is taken within one spin.", "HSE06's band edges were sought on its k-mesh, at points where the ground state's bands lie at or near their edges, and where its own levels pointed to a narrower gap. So a place that symmetry doesn't fix is usually taken from those bands, and is only rough.", "Real 4f levels can lie within the gap, and absorb light below it.", "Excitations within a partly filled d shell can absorb light far below this gap.", "Coordinates of k are in the reciprocal axes of the conventional cell.", "The remaining notes are on the crystal's structure and ground state.", "Tm is calculated as trivalent, with its 4f electrons held in the core, so their moment and levels are left out. Its PAW file is pslibrary's, regenerated with an added f projector that was set by agreement with VASP.", "Tm's empty 4f level may really lie below the conduction band, and narrow the gap.", "r²SCAN+U+rVV10 can choose the wrong magnetic order, or give one to a crystal that really has none."], "caution": "The crystal's structure or ground state is in some doubt; see the notes after the results.", "values": {"band_gap_eV": 4.94, "gap_type": "indirect, but nearly direct", "valence_top_at": "near k = (0, 0, 0.13)", "conduction_bottom_at": "Γ", "least_direct_gap_eV": 4.95, "least_direct_gap_at": "Γ", "sizes_of_the_largest_moments_within_atomic_spheres_μB": {"Mn": 4.57}}, "structure": {"cell": {"a": 6.991, "c": 8.095}, "sites": [["Cs", "1a", 0, 0, 0], ["Tm", "1d", "1/3", "2/3", 0.5], ["Mn", "1f", "2/3", "1/3", 0.5], ["Br", "6l", 0.3696, 0.0057, 0.3057]], "relaxed_in": "r²SCAN+U+rVV10 (U = 1.7 eV on Mn)", "starting_structure": "a calculated one from the Alexandria database"}, "ground_state": {"method": "r²SCAN+U+rVV10", "program": "our DFT code", "energy_above_hull_meV_per_atom": 41, "band_gap_eV": 4.22, "magnetic_order_without_4f_moments": "ferromagnetic", "kind_of_order_is_decided_in_this_method": false}, "notes_on_the_results": {"notes": ["At their nearest, the two edges' k-points lie 0.10 Å⁻¹ apart.", "Both edges belong to the majority spin.", "The remaining notes are on the crystal's structure and ground state.", "The magnetic order is undecided, since the lowest states are too close to rank with confidence.", "The gap depends on the order: in r²SCAN+U+rVV10 and on the same k-points, another state, with opposed spins and no net moment, has a gap that is 0.11 eV wider."]}, "run_times": {"this_property": ["Our DFT code, HSE06 single point with band energies (9 atoms, 3×3×3 k-mesh, bands at 7 k-points, spin-polarised): 5.0 min on 16 vCPUs (Intel Xeon)."]}}